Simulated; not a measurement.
{"formula": "Sr2Cu4Ge3Si", "space_group": "P-4m2", "property": "relaxed structure and formation energy", "method": {"name": "r²SCAN", "program": "dft", "known_error": "On alloys and other crystals with few anions or none in our tests, it missed measured formation enthalpies by 0.05 eV per atom and volumes by 1.5% on average. Its competing phases and elements may have used any of our builds. Put on one zero, their energies agreed within 0.13 meV per atom in nine of ten, but about one magnetic run in fifty ended in another state."}, "notes": ["A learned potential took the relaxation's first steps, and DFT finished it. No distortion of lower symmetry was looked for, except any that an order of spins or orbitals brings, so the crystal may be unstable against one.", "The hull is built from a list of measured and predicted phases of these elements, in the same method. Most of those were relaxed by a learned potential and then loosely by DFT, which in a few left the potential's cell as it was.", "In our tests the cohesive energies of 22 transition metals missed by 0.4 eV per atom on average, and a compound carries its elements' errors in proportion.", "The states at the Fermi level are averaged over about 0.1 eV.", "A label such as Cu1 counts that element's sites, in the structure's order.", "The formation energy is relative to fcc Sr (ferromagnetic in r²SCAN, unlike the real metal; the moments lower that metal by about 8 meV per Sr atom), fcc Cu, diamond Ge and diamond Si.", "Our list of phases has no other structure of this formula, so none was compared."], "values": {"formation_energy_eV_per_atom": -0.345, "energy_above_hull_meV_per_atom": 74, "cohesive_energy_eV_per_atom": 3.89, "band_gap_eV": 0.0, "states_at_fermi_level_per_eV_per_atom": 0.38, "unenhanced_sommerfeld_coefficient_mJ_per_K2_per_mol_of_atoms": 0.89, "density_g_per_cm3": 6.2, "volume_Å3_per_atom": 18.08, "magnetic_order": "none", "dimensions_of_bonding": 3, "is_polar": false, "nearest_neighbours_Å": {"Cu–Ge": 2.46, "Cu–Si": 2.46, "Sr–Ge": 3.23}, "neighbours": {"Sr": "6 Ge (4 at 3.23 and 2 at 3.32 Å), 8 Cu (4 at 3.25 and 4 at 3.29 Å) and 2 Si at 3.32 Å [1 more Ge at 3.81 Å]", "Cu1 and Cu2": "4 Ge at 2.47 Å, 4 Cu at 2.98 Å and 4 Sr at 3.29 Å", "Cu3": "3 Ge (2 at 2.46 and 1 at 2.53 Å), 2 Si at 2.46 Å and 4 Sr at 3.25 Å", "Ge1": "4 Cu at 2.46 Å, 4 Si at 2.98 Å and 4 Sr at 3.32 Å", "Ge2": "5 Cu (4 at 2.47 and 1 at 2.53 Å) and 4 Sr at 3.23 Å [1 more Sr at 3.81 Å]", "Si": "4 Cu at 2.46 Å, 4 Ge at 2.98 Å and 4 Sr at 3.32 Å"}, "shortest_distances_of_other_pairs_Å": {"Ge–Ge": 3.94}, "lowest_mixture_of_other_formulas": [{"formula": "Sr2CuGe3", "space_group": "Fmmm", "share_of_atoms": 0.35, "formation_energy_eV_per_atom": -0.617, "structure_is_from": "Alexandria"}, {"formula": "SrCu9Si4", "space_group": "I4/mcm", "share_of_atoms": 0.35, "formation_energy_eV_per_atom": -0.243, "structure_is_from": "the Materials Project"}, {"formula": "SrCu2Ge2", "space_group": "I4/mmm", "share_of_atoms": 0.292, "formation_energy_eV_per_atom": -0.403, "structure_is_from": "the Materials Project"}, {"formula": "Ge", "share_of_atoms": 0.008}], "energy_above_that_mixture_meV_per_atom": 74}, "structure": {"cell": {"a": 4.214, "c": 10.182}, "sites": [["Sr", "2g", 0, 0.5, 0.2481], ["Cu", "1a", 0, 0, 0], ["Cu", "1b", 0.5, 0.5, 0], ["Cu", "2g", 0, 0.5, 0.6252], ["Ge", "1c", 0.5, 0.5, 0.5], ["Ge", "2g", 0, 0.5, 0.8735], ["Si", "1d", 0, 0, 0.5]], "relaxed_in": "r²SCAN", "before_relaxation": {"source": "a calculated one from the Alexandria database", "space_group": "P-4m2", "cell": {"a": 4.284, "c": 10.149}, "sites": [["Sr", "2g", 0, 0.5, 0.2477], ["Cu", "1a", 0, 0, 0], ["Cu", "1b", 0.5, 0.5, 0], ["Cu", "2g", 0, 0.5, 0.6241], ["Ge", "1c", 0.5, 0.5, 0.5], ["Ge", "2g", 0, 0.5, 0.8744], ["Si", "1d", 0, 0, 0.5]]}}, "notes_on_the_results": {"notes": ["No lower state came from starting with parallel spins."]}, "run_times": {"relaxation_and_ground_state": ["The learned potential PET-MAD, first guess at the structure, which DFT may not use (10 atoms): 11 s on 4 vCPUs (AMD EPYC).", "r²SCAN single point, 5 runs (10 atoms): from 12 s (196 k-points, light settings) to 21 s (196 k-points, spin-polarised, light settings) on 4 vCPUs (AMD EPYC), summing to 87 s.", "r²SCAN relaxation (10 atoms, 200 k-points, 5 steps): 28 s on 4 vCPUs (AMD EPYC).", "r²SCAN single point with band energies (10 atoms, 256 k-points, bands at 126 k-points): 15 s on 16 vCPUs (AMD EPYC).", "Together these used 12 vCPU-minutes."]}}